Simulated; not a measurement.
{"title": "A matched pair for the selective deposition of HfO₂: HfCp(NMe₂)₃, with no inhibitor, on hydroxylated Si and on SiO₂", "precursor": "HfCp(NMe₂)₃ [(cyclopentadienyl)tris(dimethylamido)hafnium]", "series": ["Selective deposition: HfCp(NMe₂)₃ [(cyclopentadienyl)tris(dimethylamido)hafnium], with no inhibitor, on two surfaces. The first is each member in turn, and the second is amorphous SiO₂ with 4.1 OH per nm²", "Selective deposition: each precursor, with no inhibitor, on two surfaces. The first is Si(100)-(2×1), with one OH and one H on each dimer, and every OH on the same side of the row, and the second is amorphous SiO₂ with 4.1 OH per nm²"], "method": "Plane-wave PAW DFT, on periodic slabs. Learned potentials quenched any glass and proposed the poses and paths, and r²SCAN+rVV10 refined the lowest, so it gives the structures, bond lengths and charges. The other functionals' energies are single points on those structures, with hybrids only where the slab has a gap. A lower pose or path may exist, and only a few sorts of first reaction were searched.", "known_errors": "Such calculations failed our test of whether they predict a measured selectivity. A kinetic rule, which we fixed beforehand, turned their energies into a call of growth on one surface, on the other, or with no selectivity. It was right for 22 of 50 published cases (44%), where always saying “no selectivity” is right for 25. Of the 25 selective cases it got 6 and had 3 backwards, and it called 9 of the other 25 selective. Where all the functionals agreed it was right for 19 of 38. On 24 further cases it got 11, as does that same guess. This tests the slabs, the energies and that rule together, and says nothing of any one energy's accuracy. The simpler comparisons of rates that are given here weren't tested themselves, and neither they nor the methods' agreement should be read as a forecast of whether or where a film grows. Each surface is one small, ideal patch, which is taken to stay as it is. A rate is that of the most reactive site that was found, however scarce, so a face with few such sites can seem as reactive as one with many. Steps, grain boundaries, dirt, later reactions, the precursor's decomposition in the gas and the growth of nuclei are left out, so a ratio of first steps' rates isn't a film's selectivity. This method's transition states missed our check against measurements: r²SCAN+rVV10 put 18 of 19, mostly of small molecules on silicon and metals, lower against the gas than experiments do, and was off by 0.38 eV on average (76% of their mean size, or 3.7 decades in a rate at 250 °C), and rev-vdW-DF2 by 0.30 eV (59%). A second check judged r²SCAN+rVV10's mean errors by pass marks that we fixed beforehand. Its measurements are mostly of small molecules, and its desorptions mostly of weakly bound ones, near 200 K. The 55 free-energy barriers to desorption from metals were 22% off, mostly too high, which passes, but is no better than guessing one value for all (rev-vdW-DF2 was 30% off, mostly too low, and misses). Without Au and Ag r²SCAN+rVV10's error is 32%, which would miss. The 31 on bare oxides and graphite were 18% off, which passes (rev-vdW-DF2 was 29% off, and misses). The 20 prefactors of desorption were 1.5 decades off, mostly too high, which only just passes, but is no better than guessing one value for all. The 16 free-energy barriers to a first reaction on metals were 26% off, mostly too low, which misses (rev-vdW-DF2 was 26% off, mostly too low, and misses). The 14 free-energy barriers to a layer's decomposition on metals were 51% off, mostly too high, which misses, and is no better than guessing one value for all (rev-vdW-DF2 was 50% off, and misses). The worst was four times too high, in a perfect layer that left its fragments no free site, and 3 more layers gave no value. The 10 chances that a precursor reacts at a collision were 4.2 decades off, too high in 8, which misses, and is no better than guessing one value for all (rev-vdW-DF2 was 4.0 decades off, too high in 8, and misses). About half of those references are our estimates from the dose that saturates a face, whereas the calculation is for its best site. The 12 chances that H₂ or CH₄ reacts at a collision with a metal were 1.6 decades off, too high in 12, which passes (rev-vdW-DF2 was 1.0 decades off, too high in 10, and passes). The 43 full layers' densities were 27% off, which misses. On metals the outcome was right for 42 of 43 molecules that react on heating, and 18 of 27 that leave whole, which misses. Another 5 of its slowest cases hadn't ended. No rate was checked for a precursor of Mo, Ru or Hf, on a native oxide, or for any precursor on a layer. The SiO₂ slab isn't in its lowest form. The values here count from the slab as it was prepared, unless they say otherwise.", "definitions": "Energies are electronic ones, in eV, with no zero-point term. A binding energy, a top and a reaction energy count from the surface and the molecule apart, and are negative where they lie lower. A reaction's top is its highest saddle, or what stands in for one, and its products may lie higher still. Its barrier is that top above the whole molecule's bound state, as it's given. No barrier was searched between that state and the gas or a path's start, so the desorption barrier is taken as the binding's size. A reaction's values are those of the site where its path was followed, and its product may lie lower at another. A table of the fastest reaction's rates takes each method's own fastest at each temperature. A star marks what is bound to the surface, and ·H a molecule or ligand that has taken up a hydrogen.", "rates": {"about": "Rates are by transition-state theory, from each named method's energies on r²SCAN+rVV10's structures, with a value for each temperature. The spread is the range of the methods' logarithms. rev-vdW-DF2 and optB88-vdW are close kin, so their agreement shows little. Gases are ideal, with their translation, rigid rotation, symmetry number and spin. Calculated vibrations are r²SCAN+rVV10's harmonic ones, of the whole molecule and of the surface's light atoms that it engages. A small imaginary one counts as real, and any under 50 cm⁻¹ is raised to that. Estimated vibrations come from a rule of ours, which turns a gas's rigid motions into soft vibrations and is fitted to calculated ones, so their prefactors are only typical ones. On 919 calculated states, most of them outside that fit, it misses the free energy's thermal part by 12% on average (about 13-fold in a rate at 280 °C), and by far more with bulky ligands, so it's shifted to match a like calculated state where there is one. Every site is taken to cover 0.2 nm², to match the calculated one, to ignore its neighbours and to trap each molecule that strikes it while it's empty. Desorption follows from that by detailed balance. “At once” marks a constant over kT/h, about 10¹³ s⁻¹, where this theory fails and no spread is given. A reaction's rate is how fast an unreacted site is converted for good, if that were its only reaction. A product can fall back until its by-product leaves, or until a further step uses it up, which is assumed to take a second. Only the time that a site spends unreacted is counted, so a rate can exceed that step's. The rate includes the wait for a molecule, so it can't exceed the collisions, and methods that all reach that limit may still differ on the barrier. Tunnelling, other conformers and a weakly bound molecule's free gliding are left out, so the spread isn't the whole error. These are single steps on an ideal face, and not rates of growth.", "celsius": [150, 250, 350], "pressures_Pa": {"precursor": 10}}, "surfaces": {"hydroxylated Si": {"is": "Si(100)-(2×1), with one OH and one H on each dimer, and every OH on the same side of the row", "slab's_band_edges_from_the_vacuum_eV": {"r²SCAN+rVV10": {"highest_filled": -4.92, "lowest_empty": -3.38}, "HSE06-D3(BJ)": {"highest_filled": -5.22, "lowest_empty": -3.23}}}, "SiO₂": {"is": "amorphous SiO₂ with 4.1 OH per nm²", "note": "This is one patch of 1.5 nm² of one glass, whose sites differ from each other and from other patches'. It has strained small rings, and hollows about 5 Å deep.", "slab's_band_edges_from_the_vacuum_eV": {"r²SCAN+rVV10": {"highest_filled": -8.15, "lowest_empty": -1.93}, "HSE06-D3(BJ)": {"highest_filled": -9.09, "lowest_empty": -1.75}}}}, "precursor_on_the_clean_surfaces": {"hydroxylated Si": {"cell": "1.18 nm², 84 atoms before the gas, 2×2 k-points and 540 eV", "whole_molecule": {"held_by": "2 hydrogen bonds between its N and the face's H", "shortest_distances_Å": {"its N to the face's H": 1.78}, "binding_energy_eV": {"r²SCAN+rVV10": -0.99, "rev-vdW-DF2": -0.88, "optB88-vdW": -1.14, "HSE06-D3(BJ)": -1.05, "ωB97M-V": -1.06, "spread": "0.26 eV (26%)"}, "vibrations": "calculated", "desorption": {"log10_prefactor_per_second_at_250_C": 20.6, "log10_rate_constant_per_second": {"r²SCAN+rVV10": [10.0, 12.0, "at once"], "rev-vdW-DF2": [11.3, "at once", "at once"], "optB88-vdW": [8.2, 10.6, 12.2], "HSE06-D3(BJ)": [9.3, 11.5, 12.9], "ωB97M-V": [9.2, 11.4, 12.9], "spread": [3.1, null, null]}}}, "fastest_reaction_by_r²SCAN+rVV10_at_250_C": {"equation": "O–H* + HfCp(NMe₂)₃ → O–Hf(C₅H₅)(NMe₂)₂* + HNMe₂", "sort": "exchange of its NMe₂ with the face's O–H", "lengths_at_its_top_Å": {"O–H, parting": 1.16, "H–N, forming": 1.34, "Hf–O, forming": 3.57}, "barrier_eV": {"r²SCAN+rVV10": 0.03, "rev-vdW-DF2": -0.02, "optB88-vdW": 0.01, "HSE06-D3(BJ)": 0.06, "ωB97M-V": 0.12, "spread": "0.14 eV"}, "reaction_energy_with_the_by_product_in_the_gas_eV": {"r²SCAN+rVV10": -1.61, "rev-vdW-DF2": -1.52, "optB88-vdW": -1.71, "HSE06-D3(BJ)": -1.75, "ωB97M-V": -1.69, "spread": "0.23 eV (14%)"}, "desorption_barrier_of_the_by_product_eV": {"r²SCAN+rVV10": 0.77, "rev-vdW-DF2": 0.62, "optB88-vdW": 0.73, "HSE06-D3(BJ)": 0.63, "ωB97M-V": 0.86, "spread": "0.24 eV (31%)"}, "vibrations": "calculated"}, "log10_rate_of_the_fastest_reaction_per_site_per_second": {"r²SCAN+rVV10": [4.1, 4.1, 3.9], "rev-vdW-DF2": [4.1, 4.1, 3.7], "optB88-vdW": [4.1, 4.1, 4.0], "HSE06-D3(BJ)": [4.1, 4.1, 4.0], "ωB97M-V": [4.1, 4.1, 3.8], "spread": [0.0, 0.0, 0.3]}, "other_reactions": [{"equation": "O–H* + HfCp(NMe₂)₃ → O–Hf(NMe₂)₃* + CpH", "doubts": ["Some of these results are doubtful; see the notes after them."], "r²SCAN+rVV10": {"reaction_energy_with_the_by_product_in_the_gas_eV": -0.6, "the_same_with_the_product_settled_to_a_lower_form_which_the_rates_do_not_use_eV": -0.7}, "notes_on_the_results": {"doubts": ["A stretch of its way has no located saddle, and a higher one may lie there.", "A path with a saddle 0.89 eV lower was passed over, for its poorer product or its other stages."]}}]}, "SiO₂": {"cell": "1.45 nm², 101 atoms before the gas, 1×1 k-points and 540 eV", "doubts": ["Some of these results are doubtful; see the notes after them."], "whole_molecule": {"held_by": "1 hydrogen bond between its N and the face's H", "shortest_distances_Å": {"its N to the face's H": 1.6}, "its_most_stretched_bond": "Hf–N, by 5%", "bader_charge_of_the_bound_molecule_e": 0.15, "binding_energy_eV": {"r²SCAN+rVV10": -1.3, "rev-vdW-DF2": -1.15, "optB88-vdW": -1.51, "HSE06-D3(BJ)": -1.37, "ωB97M-V": -1.32, "spread": "0.36 eV (28%)"}, "vibrations": "calculated", "desorption": {"log10_prefactor_per_second_at_250_C": 20.6, "log10_rate_constant_per_second": {"r²SCAN+rVV10": [6.2, 9.0, 10.9], "rev-vdW-DF2": [8.0, 10.4, 12.0], "optB88-vdW": [3.7, 6.9, 9.1], "HSE06-D3(BJ)": [5.4, 8.3, 10.3], "ωB97M-V": [6.0, 8.8, 10.7], "spread": [4.3, 3.5, 2.9]}}}, "fastest_reaction_by_r²SCAN+rVV10_at_250_C": {"equation": "O–H* + HfCp(NMe₂)₃ → O–Hf(C₅H₅)(NMe₂)₂* + HNMe₂", "sort": "exchange of its NMe₂ with the face's O–H", "lengths_at_its_top_Å": {"O–H, parting": 1.85, "H–N, forming": 1.02, "Hf–O, forming": 2.92}, "barrier_eV": "Its top lies below the bound state that is given.", "reaction_energy_with_the_by_product_in_the_gas_eV": {"r²SCAN+rVV10": -1.74, "rev-vdW-DF2": -1.66, "optB88-vdW": -1.95, "HSE06-D3(BJ)": -1.9, "ωB97M-V": -1.85, "spread": "0.29 eV (17%)"}, "desorption_barrier_of_the_by_product_eV": {"r²SCAN+rVV10": 0.58, "rev-vdW-DF2": 0.46, "optB88-vdW": 0.57, "HSE06-D3(BJ)": 0.44, "ωB97M-V": 0.62, "spread": "0.18 eV (31%)"}, "vibrations": "calculated"}, "log10_rate_of_the_fastest_reaction_per_site_per_second": {"r²SCAN+rVV10": [4.1, 4.1, 4.0], "rev-vdW-DF2": [4.1, 4.1, 4.0], "optB88-vdW": [4.1, 4.1, 4.0], "HSE06-D3(BJ)": [4.1, 4.1, 4.0], "ωB97M-V": [4.1, 4.1, 4.0], "spread": [0.0, 0.0, 0.0]}, "other_reactions": [{"equation": "O–H* + HfCp(NMe₂)₃ → O–Hf(NMe₂)₃* + CpH", "doubts": ["Some of these results are doubtful; see the notes after them."], "r²SCAN+rVV10": {"reaction_energy_with_the_by_product_in_the_gas_eV": -0.67}, "notes_on_the_results": {"doubts": ["Another proposed path, which might be lower, came to nothing in DFT."]}}], "notes_on_the_results": {"doubts": ["One of its paths starts from a minimum at about -1.8 eV in r²SCAN+rVV10, which lies below the bound molecule but wasn't counted as whole. A molecule that settles there is held more firmly, and may face higher barriers, than is given."]}}}, "comparison": {"about": "These are calculated steps on ideal slabs, and no forecast of whether or where a film grows, even where the methods agree. A rule that we built on such steps called 22 of 50 published cases of selective deposition rightly (44%), where always saying “no selectivity” gets 25. What follows comes from the same states as the rates above. The precursor's uptake is how often an empty site gains it for at least a second. Where the bound molecule stays that long, every collision is assumed to count, less any that a calculated saddle before that state turns back. Otherwise it's the collisions times the chance of its likeliest reaction that leaves its central atom there. It has a range where a product can fall back or carry that atom off, or where the whole molecule, if it ignored its neighbours, would fill most sites but leaves within a second, as the further step that uses that state up takes a second or no time. Where r²SCAN+rVV10 has a by-product leave within that second, its calculated exit is the further step, and gives no range.", "log10_of_the_precursor's_uptake_on_hydroxylated Si_over_that_on_SiO₂": {"r²SCAN+rVV10": [0.0, 0.0, -0.1], "rev-vdW-DF2": [0.0, 0.0, -0.3], "optB88-vdW": [0.0, 0.0, 0.0], "HSE06-D3(BJ)": [0.0, 0.0, -0.1], "ωB97M-V": [0.0, 0.0, -0.2], "spread": [0.0, 0.0, 0.3]}, "at_250_C": "By r²SCAN+rVV10, on hydroxylated Si the precursor is taken up by reacting (O–H* + HfCp(NMe₂)₃ → O–Hf(C₅H₅)(NMe₂)₂* + HNMe₂), at about 10^4 s⁻¹. On SiO₂ the precursor is taken up by reacting (O–H* + HfCp(NMe₂)₃ → O–Hf(C₅H₅)(NMe₂)₂* + HNMe₂), at about 10^4 s⁻¹. Its calculated uptake is within tenfold on the two by all 5 methods. It's over 1 s⁻¹ on both by all 5 methods."}, "run_times": {"about": "Measured hours of all the calculations that this pair draws on, most of which other records share. A card is a GPU.", "programs": ["dft", "dft", "PET-MAD-S 1.6.0", "dft-python", "simple-dftd3 1.7"], "r²SCAN+rVV10": {"core_hours": 554.34, "card_hours": 0.39}, "rev-vdW-DF2": {"core_hours": 16.13}, "optB88-vdW": {"core_hours": 16.81}, "HSE06-D3(BJ)": {"core_hours": 79.69, "card_hours": 0.08}, "ωB97M-V": {"core_hours": 206.08, "card_hours": 0.17}, "searches, and other runs": {"core_hours": 293.09, "card_hours": 0.21}}}